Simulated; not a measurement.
{"formula": "Ge", "space_group": "P6_3/mmc", "property": "point defect", "of": {"defect": "As on Ge's site", "site": ["Ge", "4f", "1/3", "2/3", 0.1559]}, "method": {"name": "r²SCAN supercell at one k-point, searched from several starting structures in PBEsol, corrected for its size, and set against HSE06's band edges", "program": "VASP 6.6.1, with our DFT code for the band edges and the permittivity, and pydefect 0.10.1 for the correction", "known_error": "Twenty donors' levels were 0.15 eV from measured ones on average, but the seven deeper than 0.1 eV were 0.4 off and the worst 1.4; formation energies were 0.5 eV off for Schottky and Frenkel pairs, nearly all in halides, and a like calculation of neutral oxygen vacancies was 0.8 eV off."}, "notes": ["Only the nearest neighbours are listed, so longer bonds may be left out."], "caution": "Some of these results are doubtful; see the notes after them.", "values": {"host_band_gap_eV": 0.57, "stable_charges": [1, 0], "transition_levels": [{"charges": "+1/0", "above_valence_band_eV": 0.56, "below_conduction_band_eV": 0.01, "kind": "shallow donor"}], "formation_energy_with_fermi_level_at_valence_band_top_eV": {"+1": 0.29, "0": 0.86, "-1": 2.06}, "formation_energy_with_fermi_level_in_mid_gap_eV": 0.58, "growth_for_these_energies": {"favours_the_defect": "most", "chemical_potentials_from_elements_at_0_K_eV": {"As": -0.12, "Ge": 0.0}, "in_equilibrium_with": ["the phases into which the crystal would decompose, in its place", "elemental Ge", "solid GeAs from the Materials Project"]}}, "measured": ["Measured on Ge (diamond, Fd-3m): defect level below the conduction band 0.013 eV (for As, donor).", "Measured on Ge (Fd-3m): defect level below the conduction band 0.013 eV (for As, donor, substitutional).", "Measured on Ge (Fd-3m): defect level below the conduction band 0.013 eV (for As, shallow donor).", "Measured on Ge (Fd-3m): defect level below the conduction band 0.01 eV (for As, donor, rounded value).", "Measured on Ge (Fd-3m): defect level below the conduction band 14.04 meV, or 0.01404 eV (for As, substitutional donor)."], "structure": {"cell": {"a": 4.004, "c": 13.144}, "sites": [["Ge", "4e", 0, 0, 0.0932], ["Ge", "4f", "1/3", "2/3", 0.1559]], "relaxed_in": "r²SCAN", "starting_structure": "a calculated one from the Materials Project"}, "ground_state": {"method": "r²SCAN", "program": "our DFT code", "energy_above_hull_meV_per_atom": 8, "magnetic_order": "none"}, "notes_on_the_results": {"notes": ["Charges from +1 to −1 were calculated, in a supercell of 56 atoms whose images lie 10.6 Å apart. There, at one mean-value k-point, away from Γ, VASP relaxed ten defect structures with PBEsol, and then, with r²SCAN, the best at each charge that the defect held. A relaxation stops, often at its first step in the second functional, once it is predicted to gain under 4 meV more in the first or 8 meV in the second, and that gain is counted. One that runs out of steps may have up to 50 meV left. The size correction (after Kumagai and Oba) uses a static permittivity of 14.6 to 15.7 by axis, from our DFT code's perturbation theory with r²SCAN. That functional gives this crystal a direct gap of only 0.27 eV, so the permittivity is a rough one, from a coarse k-mesh that avoids the points of high symmetry. Of two sites it is on the one that is lowest at a charge of +1, by 0.02 eV in PBEsol. Its other charges were started only there, and on another site its levels may differ.", "Aligned by the mean electrostatic potential, HSE06's valence-band top lies 0.11 eV below r²SCAN's, and its conduction-band bottom 0.17 eV above r²SCAN's, whose gap is 0.28 eV with the supercell's settings. Unless it is said below, a deep level stays put while those edges move, so its depth changes by that edge's shift.", "The level (+1/0) is shallow: no deeper state of its electron was found by a search that began in PBEsol, and a hydrogen-like model with a calculated band mass of 0.13 free-electron masses binds it by under 0.01 eV. No negative state was found to be stable in the gap (though the crossing (+1/−1) lies only 0.31 eV inside the conduction band).", "At a charge of +1, it has 4 Ge at 2.48 to 2.52 Å, where Ge had 4 Ge at 2.46 Å.", "At a charge of −1 it or the atoms near it can rearrange, but the best such structure that was found misses being stable by 0.63 eV where it comes nearest: it has 3 Ge at 2.43 Å, where Ge had 4 Ge at 2.46 Å (of which 1 Ge is now 3.29 Å away), and lies 1.2 Å off the site.", "These energies put the crystal 8 meV per atom above its competing phases of other formulas, which is within the functional's error, so it is taken as level with them, which narrows the chemical potentials' range or fixes them.", "At a charge of −1 the extra electrons spread widely from each of the search's usual starting structures that settled in PBEsol, whose conduction band lies too low. So three distorted starting structures were relaxed again at a k-point where that band lies 0.62 eV higher. The lowest structure that kept those electrons localised was relaxed in r²SCAN at the usual k-point, and kept them there too.", "The remaining notes are on the crystal's structure and ground state.", "Another structure of this formula, a measured one (COD 9011999) in space group Fd-3m, lies 7 meV per atom below the crystal.", "In r²SCAN, a gap as narrow as this crystal's is often half the real one, or less."]}, "run_times": {"this_property": ["Our DFT code, r²SCAN single point (8 atoms, 72 k-points): 5 s on 4 vCPUs (AMD EPYC).", "Our DFT code, HSE06 single point with band energies, 2 runs (8 atoms, 98 k-points): 35 s (bands at 1 k-point) and 49 s (bands at 3 k-points) on 16 vCPUs (AMD EPYC).", "Our DFT code, r²SCAN single point with band energies (8 atoms, 147 k-points, bands at 4 k-points): 6 s on 4 vCPUs (AMD EPYC).", "Our DFT code, r²SCAN DFPT permittivity and Born charges with their ground state (8 atoms, 72 k-points): 4.7 min on 4 vCPUs (AMD EPYC).", "Our DFT code, r²SCAN DFPT Γ-point phonons with their ground state (8 atoms, 72 k-points): 3.4 min on 16 vCPUs (AMD EPYC).", "pydefect, finite-size charge corrections, 10 runs: 2 to 3 s each on 4 vCPUs (Intel Xeon), summing to 26 s.", "Its runs, timed or not, include those on the perfect crystal, and any on an element, but not those behind its hull of competing phases."]}}